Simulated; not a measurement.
{"formula": "SnB2O3F2", "space_group": "P31m", "property": "doping limits", "method": {"name": "r²SCAN+rVV10 supercells of the charged native defects, at one k-point, corrected for their size, and set against HSE06's band edges", "program": "VASP 6.6.1, with our DFT code for the band edges and the permittivity, and pydefect 0.10.1 for the correction", "known_error": "Where two crystals' limits differed by 0.75 eV or more, the one with the lower value had reached the higher measured carrier density in 26 of 26 p-type pairs, mostly against three oxides, and 36 of 47 n-type ones, and in wide gaps the limits can be too hopeful by 0.7 eV or more."}, "notes": ["The limits are from vacancies of Sn, B, O and F; interstitial Sn, B, O and F; the antisites F on O, F on B, F on Sn, O on B, O on Sn, B on F, B on O, B on Sn, Sn on F, Sn on O, Sn on B and O on F. Net charges are in brackets, with any spin. With its electrons paired, each is taken at its usual charges, or, if it has none, at growing charges of both signs, up to one that is too great for it, and beyond 4 only as far as its ions' full charges lead. Unpaired electrons are tried where one of those states has a level for them. A listed state needn't be the defect's stable one anywhere in the gap, and at a high charge may include carriers that the host traps beside it. The supercell has 96 atoms, and its images lie 10.1 Å apart. There, at one mean-value k-point, away from Γ, VASP relaxed 141 defect structures with PBEsol, and then, with r²SCAN+rVV10, each defect's best at each charge that it held. A relaxation stops, often at its first step in the second functional, once it is predicted to gain under 4 meV more in the first or 8 meV in the second, and that gain is counted. One that runs out of steps may have up to 50 meV left. The size correction (after Kumagai and Oba) uses a static permittivity of 8.9 to 12.7 by axis.", "A limit is the Fermi level at which the first of these native defects costs nothing, and says nothing of whether a dopant dissolves or is shallow. The growth may be as rich in F as the element is at 0 K, and isn't limited by the hot gas.", "The remaining notes are on the crystal's structure and ground state.", "The gap in r²SCAN+rVV10 is typically 20 to 30% too narrow, by our tests."], "caution": "Some of these results are doubtful; see the notes after them.", "structure": {"cell": {"a": 4.497, "c": 4.67}, "sites": [["Sn", "1a", 0, 0, 0], ["B", "2b", "1/3", "2/3", 0.4104], ["O", "3c", 0.3924, 0, 0.3059], ["F", "2b", "1/3", "2/3", 0.7148]], "relaxed_in": "r²SCAN+rVV10", "starting_structure": "a calculated one from the Open Quantum Materials Database"}, "values": {"host_band_gap_eV": 5.8, "p_type_limit_above_valence_band_eV": 1.07, "n_type_limit_below_conduction_band_eV": 2.3, "growth_for_these_limits": "the best for each doping"}, "ground_state": {"method": "r²SCAN+rVV10", "program": "our DFT code", "energy_above_hull_meV_per_atom": 0, "magnetic_order": "none"}, "notes_on_the_results": {"notes": ["Aligned by the mean electrostatic potential, HSE06's valence-band top lies 0.50 eV below r²SCAN+rVV10's, and its conduction-band bottom 0.32 eV above r²SCAN+rVV10's, whose gap is 4.99 eV with the supercell's settings. These values leave out spin–orbit coupling, which narrows the ground state's gap by 0.05 eV. The chemical potentials are bounded by the crystal's competing phases, calculated in our DFT code with r²SCAN+rVV10 at 0 K, and by O₂ at 1000 K and 1 bar, with free energies from CODATA and the NIST-JANAF tables. Any lower form of its own formula is ignored.", "p-type limit: 1.07 eV, counted from the valence-band top into the gap. With the Fermi level there, the F vacancy (+) costs nothing. This is in the growth that favours p-type doping most, with chemical potentials, counted from the elements at 0 K, of −1.66 eV for Sn, −3.32 eV for B, −2.10 eV for O and −2.97 eV for F, in equilibrium with solid SnO₂ from the Materials Project, solid Sn₂OF₅ from the Materials Project and solid BOF from our own calculations. The limit depends on how stable solid BOF really is, for which only a predicted structure was used.", "In that growth, with the Fermi level at the valence-band top, the formation energies, in the order in which the donors would pin it, are −1.07 eV for the F vacancy (+), −0.85 eV for F on O (+), −0.72 eV for the O vacancy (2+), −0.95 eV for interstitial B (3+), −0.58 eV for Sn on F (3+), −0.37 eV for Sn on F (4+, spin 1/2), −0.36 eV for interstitial Sn (4+), 0.03 eV for interstitial F (+), 0.48 eV for Sn on O (4+), 0.64 eV for B on O (5+), 0.97 eV for Sn on O (5+, spin 1/2), 0.75 eV for interstitial Sn (3+, spin 1/2), 1.16 eV for B on F (4+), 0.51 eV for B on Sn (+), 2.11 eV for B on O (4+, spin 1/2), 1.61 eV for interstitial B (2+, spin 1/2), 2.57 eV for Sn on O (3+, spin 1/2), 1.94 eV for Sn on F (2+, spin 1/2), 1.99 eV for interstitial Sn (2+), 3.27 eV for B on F (3+, spin 1/2), 3.44 eV for B on O (3+), 1.39 eV for Sn on B (+), 3.19 eV for B on F (2+), 7.04 eV for O on B (4+, spin 1/2), 6.49 eV for O on B (3+, spin 1), 2.19 eV for the O vacancy (+, spin 1/2), 5.32 eV for B on O (2+, spin 1/2), 6.13 eV for Sn on O (2+), 6.60 eV for O on B (2+, spin 1/2), 4.29 eV for Sn on F (+), 5.52 eV for interstitial Sn (+, spin 1/2), 6.38 eV for B on F (+, spin 1/2), 7.25 eV for O on B (+), 7.73 eV for Sn on O (+, spin 1/2) and 8.30 eV for B on O (+). Where a defect costs more at a greater charge, by these energies it never takes that charge with the Fermi level in the gap. For F on B (2+), a lower form of B on O (3+) and a lower form of B on O (5+) there is only a rough estimate from PBEsol, by which each would pin the Fermi level later. Around the F vacancy (+), its nearest B (at first 1.42 Å away) moves about 0.55 Å outwards.", "n-type limit: 2.30 eV, counted from the conduction-band bottom into the gap. With the Fermi level there, the Sn vacancy (2−) costs nothing. This is in the growth that favours n-type doping most, with chemical potentials, counted from the elements at 0 K, of 0.00 eV for Sn, −0.81 eV for B, −3.76 eV for O and −3.81 eV for F, in equilibrium with elemental Sn, solid BOF from our own calculations and solid B₂O₃ from the Materials Project.", "In that growth, with the Fermi level at the conduction-band bottom, the formation energies, in the order in which the acceptors would pin it, are −4.60 eV for the Sn vacancy (2−), −1.82 eV for O on F (−), −4.80 eV for the B vacancy (3−), −4.74 eV for F on Sn (3−), −5.47 eV for F on B (4−), −0.94 eV for interstitial F (−), −2.32 eV for F on B (3−, spin 1/2), −2.29 eV for O on Sn (4−), −1.01 eV for the B vacancy (2−, spin 1/2), −1.96 eV for B on F (4−), −1.46 eV for O on Sn (3−, spin 1/2), −0.97 eV for F on Sn (2−, spin 1/2), −0.94 eV for interstitial O (2−), −0.97 eV for B on F (3−, spin 1/2), −0.61 eV for the F vacancy (2−, spin 1/2), −1.19 eV for B on O (4−, spin 1/2), −0.85 eV for B on O (3−), 0.53 eV for B on F (2−, spin 1), 0.72 eV for Sn on B (2−, spin 1/2), 1.18 eV for Sn on F (3−), 0.95 eV for B on O (2−, spin 1/2), 1.56 eV for O on B (3−), 2.13 eV for Sn on O (4−), 0.54 eV for the F vacancy (−), 1.85 eV for O on Sn (2−), 2.24 eV for Sn on F (2−, spin 1/2), 3.40 eV for Sn on O (3−, spin 1/2), 1.66 eV for Sn on B (−), 3.76 eV for F on B (2−), 3.90 eV for Sn on O (2−), 2.28 eV for interstitial O (−, spin 1/2), 4.76 eV for O on B (2−, spin 1/2), 2.90 eV for F on Sn (−), 3.03 eV for B on F (−, spin 1/2), 3.07 eV for B on O (−), 3.54 eV for Sn on F (−, spin 1), 5.44 eV for Sn on O (−, spin 1/2), 5.62 eV for O on Sn (−, spin 1/2), 7.84 eV for F on B (−, spin 1/2) and 8.51 eV for O on B (−). For a lower form of F on B (4−), O on B (5−) and a lower form of O on Sn (4−) there is only a rough estimate from PBEsol, by which each would pin the Fermi level later. Around the Sn vacancy (2−), its 3 nearest O (at first 2.27 Å away) move about 0.05 Å outwards.", "HSE06 often falls short in a gap this wide. DD-RSH-CAM, a hybrid whose exact exchange follows the crystal's screening in r²SCAN, puts the band edges 7.2 eV apart, by our DFT code and without spin–orbit coupling. In oxides that is often 0.5 eV or more too wide. With its edges in place of HSE06's, the same defects would give a p-type limit of 1.96 eV and an n-type limit of 2.79 eV. In our tests on four oxides and nitrides, published n-type limits lay within about 0.2 eV of DD-RSH-CAM's, and three p-type ones between the two hybrids'.", "F on B (4+), F on B (3+), F on Sn (+), O on Sn (2+) and O on Sn (+) are left out, since each doesn't hold that charge here, and takes electrons from the valence band or from distant atoms. O on B (4−) and Sn on O (5−) are left out, since each doesn't hold that charge here, and gives electrons to the conduction band or to distant atoms. Whether a defect holds a charge was tested only in PBEsol or r²SCAN, so a state that is left out might be held with the Fermi level between r²SCAN's band edge and HSE06's. A hole or an electron in a wide orbital that is made of a band's own states is taken to move with that band's edge from r²SCAN to HSE06. The formation energies above include that change, which is 0.50 eV for O on B (4+, spin 1/2)."]}, "run_times": {"this_property": ["Our DFT code, r²SCAN single point (8 atoms, 5×5×5 k-mesh): 3 s on 4 vCPUs (Intel Xeon 6975P-C).", "Our DFT code, r²SCAN single point (8 atoms, 648 k-points): 11 s on 4 vCPUs (Intel Xeon).", "Our DFT code, r²SCAN single point with band energies, 3 runs (8 atoms): from 6 s (5×5×5 k-mesh, bands at 24 k-points) to 11 s (5×5×5 k-mesh, bands at 108 k-points) on 4 vCPUs (Intel Xeon), summing to 24 s.", "Our DFT code, HSE06 single point with band energies (8 atoms, 81 k-points, bands at 3 k-points): 16 s on 16 vCPUs (Intel Xeon).", "Our DFT code, r²SCAN DFPT Γ-point phonons, permittivity and Born charges with their ground state (8 atoms, 5×5×5 k-mesh, further k-points of its own for the field's response): 33 s on 4 vCPUs (Intel Xeon).", "pydefect, finite-size charge corrections, 219 runs: 2 to 6 s each on 4 vCPUs, summing to 9.0 min.", "Our DFT code, r²SCAN DFPT permittivity and Born charges with their ground state (8 atoms, 5×5×5 k-mesh, further k-points of its own for the field's response): 7 s on 4 vCPUs (AMD EPYC).", "Our DFT code, RPA@r²SCAN dielectric matrix at one q-point with its ground state (8 atoms, 2×2×2 k-mesh, 734 empty bands, 150 eV screening cutoff): 12 s on 4 vCPUs (Intel Xeon).", "Our DFT code, DD-RSH-CAM single point (8 atoms, 81 k-points): 17 s on 16 vCPUs (Intel Xeon).", "Our DFT code, DD-RSH-CAM's screened stand-in single point with band energies (8 atoms, 81 k-points, bands at 3 k-points): 27 s on 16 vCPUs (Intel Xeon).", "Its runs, timed or not, include those on the perfect crystal, and any on an element, but not those behind its hull of competing phases."]}}